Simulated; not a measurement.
{"formula": "ZrCu2P2", "space_group": "P-3m1", "property": "orbital make-up of the electronic states", "method": {"name": "r²SCAN, with Löwdin's projections of the states", "program": "our DFT code", "known_error": "In our tests on 61 crystals, our DFT code and VASP agreed within 0.05 eV on a centre and 1 point on a share nine times in ten, but another choice of orbitals often changes a share by 10 to 60% of itself, and typically moves a centre by 0.1 eV, or by 0.3 for an early metal's d and 0.7 for a metal's p."}, "notes": ["Our DFT code projects the states on free atoms' orbitals, made orthogonal by Löwdin's method, and our own script averages over energy, so counts and shares are approximate.", "A shell's centre is the mean energy of the middle 80% of its filled states, over all its element's atoms, and its marks are the means around their 10% and 90% points. Its count includes its share of the bonds, so a formally empty shell has one too.", "Energies are from the Fermi level, and states are counted down to −12 eV, or −17 for Zr 4d and P 3p. A shell may have gaps between its marks, so its centre is a mean and needn't be a level. Weight in a distant band can pull a mark far out, and the centre too.", "Densities of states are of both spins, and are converged to about 5%, except beside narrow peaks and in dips. Those at the Fermi level are averaged over about 0.1 eV, so beside a steep edge they take in its tail.", "The rest of the states lies in shells that aren't named, such as most elements' outer s, or in no orbital, as between the atoms. Most metals' empty p shells aren't projected on, so their neighbours' counts and shares take in part of that weight."], "values": {"filled_shells": {"Zr 4d": {"electrons_per_atom": 3.1, "centre_eV": -3.64, "lower_mark_eV": null, "upper_mark_eV": -1.1}, "Cu 3d": {"electrons_per_atom": 9.7, "centre_eV": -3.88, "lower_mark_eV": -5.3, "upper_mark_eV": -2.2}, "P 3p": {"electrons_per_atom": 4.1, "centre_eV": -4.45, "lower_mark_eV": -6.6, "upper_mark_eV": -1.4}}, "states_at_the_fermi_level_per_eV_per_atom": 0.11, "mean_states_per_eV_per_atom_in_ranges_from_the_fermi_level": {"−1.5 to 0 eV": 0.32, "−0.3 to 0 eV": 0.1, "0 to 0.3 eV": 0.13, "0 to 1.5 eV": 0.35}, "shares_at_the_fermi_level_percent": {"Zr 4d": 45, "P 3p": 30, "Cu 3d": 16, "the rest": 9}, "states_at_the_fermi_level_per_eV_per_atom_of_its_element": {"Zr 4d": 0.26, "Cu 3d": 0.045, "P 3p": 0.084}}, "structure": {"cell": {"a": 3.799, "c": 6.161}, "sites": [["Zr", "1a", 0, 0, 0], ["Cu", "2d", "1/3", "2/3", 0.3614], ["P", "2d", "1/3", "2/3", 0.748]], "relaxed_in": "r²SCAN", "starting_structure": "a calculated one from the Materials Project"}, "ground_state": {"method": "r²SCAN", "program": "our DFT code", "energy_above_hull_meV_per_atom": 0, "magnetic_order": "none"}, "notes_on_the_results": {"notes": ["Part of Zr 4d lies far down, among the s bands, which pull its lower mark down to −8.8 eV, so that isn't given as a value.", "Within 1.5 eV of the Fermi level the density of states, per eV and atom and averaged over about 0.1 eV, is highest (0.80) at the lower end of that range. Within 1.5 eV of the Fermi level it is lowest (0.098) at −0.20 eV."]}, "run_times": {"this_property": ["Our DFT code, r²SCAN single point with density of states (5 atoms, 726 k-points, 4,400-point k-mesh for the density of states): 12 s on 4 vCPUs (AMD EPYC)."]}}